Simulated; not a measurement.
{"material": "amorphous SiO₂/largely crystalline HfO₂ with an oxide layer of 50% Sr and 50% Ti", "family": "dipole layers between amorphous silica and largely crystalline hafnia", "design": {"dopant": "Sr", "codopant": "Ti", "share": 50}, "added_cations_1e14_per_cm2": {"Sr": 3.63, "Ti": 3.63}, "method": "Learned potentials made this structure. NEP89 quenched the two films, and PET-MAD relaxed them, and then, with every mass set to 25 u, melted the middle of the stack at 5000 K, held it at 3200 K for 4.5 ps, cooled it to 1400 K in 9 ps and then to 100 K, and relaxed it. r²SCAN at 500 eV (PAW, Γ point, dipole correction) then relaxed it for up to 12 steps, towards 0.12 eV/Å. Atoms tagged 0 stayed where the potentials put them, and those tagged 2 moved as one body. The undoped stacks' and crystalline oxides' values were calculated beforehand in the DFT code, with the same PAW files. A threshold shift is the vacuum step of a blank, which is the same stack with a layer of HfO₂, less this stack's.", "check_against_measurements": "This method missed its check: for six elements, differences between mean shifts were 0.32 V off, where 0.25 was allowed and predicting no change gives 0.44. That supports a large change's direction, and not its size. The other quantities are unchecked. Measured with Sr alone, in other stacks: the most negative of five caps of unknown dose (Kirsch et al., Applied Physics Letters, 2008), whose shifts were 0.25 to 0.6 V in size (Sivasubramani et al., VLSI Symposium 2007). Measured with Ti alone, in other stacks: about +0.25 V for 1 nm of its oxide (Maeng et al., Applied Physics Letters 96, 082905, 2010).", "limits": "There is no silicon channel, gate metal or fixed charge, and the layer was put at the interface by hand. The potentials have no explicit long-range electrostatics. PET-MAD's energies favour large dipoles more than r²SCAN's do, so it probably exaggerates differences between layers. The slab's free faces can set its gap. The melt's height is fixed by an assumed volume for each oxide, which the added thickness mostly repeats.", "note": "This is one small glass. Its step scatters from glass to glass by 0.6 to 1.2 V, depending on the layer, so only the mean of many is a prediction. A state's shares are as the DFT code divides it among the atoms, and another division would give other shares.", "zero_of_the_shifts": "The blank only adds HfO₂ to HfO₂, which should shift nothing, yet its vacuum step lies 0.26 ± 0.05 V from that of the stack with no layer, for an unknown cause. So the zero of these shifts is unsure by about that much, and those from the blank were mostly more negative than the measured ones.", "threshold_shift_of_all_cells_V": {"mean": -0.597, "standard_error": 0.075, "cells": 128, "mean_from_the_stack_with_no_layer": -0.332}, "r2SCAN": {"vacuum_step_hafnia_less_silica_eV": -1.162, "slab_gap_eV": 2.953, "highest_filled_state_shares": {"Si": 0.04, "O": 0.94, "Hf": 0.0, "Ti": 0.0, "Sr": 0.02}, "lowest_empty_state_shares": {"Si": 0.01, "O": 0.2, "Hf": 0.02, "Ti": 0.76, "Sr": 0.01}, "threshold_shift_V": -1.143, "largest_force_left_eV_per_angstrom": 0.033, "dopants": {"Sr": {"effective_coordination_number": 4.68, "oxygen_bond_angstrom": 2.509, "share_of_its_oxygens_on_Si": 0.79, "share_of_its_oxygens_on_Hf": 0.32}, "Ti": {"effective_coordination_number": 4.77, "oxygen_bond_angstrom": 1.882, "share_of_its_oxygens_on_Si": 0.58, "share_of_its_oxygens_on_Hf": 0.53}}, "Si_O_Si_bridges": 39, "oxygens_on_one_Si": 18, "O_O_bonds": 0}, "structure_from_the_learned_potentials": {"cell_angstrom": [10.5, 10.5, 29.0], "elements": "Si O Si Si Si O O Si O O Si O O O O O Si O Si O O O O Si O Si Si O O O O Si O O O Si Si Si O O O Si Si Si Si O Si O O O O O O Si O O Si O O O O O O O O O Si O O Si O O Hf Hf O O O O Hf O Hf O O O O O O O Hf O O O O Hf Hf O O O Hf Hf O O Hf Hf O O O Hf O O O O O O O Hf Hf O Hf O O O O O O O O Hf O Hf O Hf Hf O O Hf O Hf O Hf O Hf Hf O O O O Ti Ti Sr O O Ti O Sr O Ti O O Sr O Sr O O", "tags": "00010100000110000111010101100011010000111011011010101100001101001110101121222121112211121121222212212221221122112221221111221112121121122122111111111111111111111111", "positions_angstrom": [[4.517, 4.554, 6.203], [3.075, 4.313, 6.896], [4.161, 9.939, 6.22], [6.464, 3.755, 15.524], [8.043, 7.101, 6.286], [4.068, 0.94, 10.298], [4.951, 3.144, 5.546], [3.866, 0.668, 8.701], [1.1, 3.578, 8.563], [8.564, 9.489, 8.652], [5.426, 1.963, 6.563], [8.125, 0.837, 10.46], [3.702, 4.33, 13.214], [9.339, 2.092, 8.291], [1.422, 2.11, 6.456], [8.844, 5.83, 5.689], [1.598, 0.598, 7.036], [4.023, 1.59, 12.819], [2.247, 4.314, 12.402], [7.348, 2.754, 11.963], [9.036, 8.365, 6.348], [1.333, 3.91, 13.755], [6.899, 2.22, 7.129], [8.386, 9.352, 15.258], [2.257, 0.732, 8.515], [7.224, 8.225, 12.605], [8.598, 9.804, 10.248], [7.51, 6.721, 7.783], [4.508, 1.939, 7.917], [8.569, 0.456, 6.394], [4.535, 9.502, 15.425], [0.3, 0.298, 12.036], [5.689, 4.797, 7.31], [7.469, 6.587, 12.723], [2.621, 10.382, 6.001], [6.006, 6.187, 8.082], [9.541, 4.578, 6.405], [8.461, 1.982, 6.91], [7.623, 8.798, 11.127], [5.816, 5.949, 9.652], [10.101, 9.694, 10.983], [9.264, 9.726, 7.184], [0.038, 4.173, 14.744], [4.545, 8.385, 14.244], [1.624, 3.633, 7.01], [2.43, 3.038, 11.36], [8.646, 2.196, 11.255], [5.227, 0.574, 5.748], [5.713, 8.741, 13.026], [0.638, 4.596, 6.145], [9.6, 5.239, 13.871], [5.017, 7.252, 7.361], [7.182, 0.264, 19.808], [3.1, 1.538, 11.507], [9.304, 4.631, 8.038], [4.519, 5.859, 5.212], [5.155, 7.275, 5.735], [0.322, 10.137, 7.229], [7.482, 2.95, 16.472], [1.797, 5.656, 11.736], [6.736, 7.377, 5.351], [0.553, 10.058, 13.447], [4.384, 8.617, 5.314], [4.37, 9.854, 7.86], [7.904, 6.557, 15.376], [9.489, 3.362, 10.447], [8.062, 5.72, 14.04], [8.979, 3.137, 5.888], [1.802, 0.528, 11.47], [10.008, 3.449, 8.923], [5.403, 2.68, 14.906], [7.058, 4.44, 14.146], [3.661, 2.93, 22.268], [1.783, 6.893, 19.646], [8.904, 1.519, 21.783], [3.663, 1.557, 23.742], [1.914, 4.048, 21.966], [5.48, 9.992, 18.145], [0.162, 2.933, 22.263], [5.364, 2.52, 18.153], [5.277, 1.098, 19.53], [6.029, 4.953, 16.545], [5.409, 1.519, 21.782], [3.659, 6.817, 23.713], [8.667, 0.183, 17.777], [0.152, 7.939, 20.212], [7.349, 2.774, 19.991], [1.916, 9.304, 21.954], [5.478, 6.796, 19.623], [8.78, 5.033, 18.175], [7.161, 4.378, 23.786], [3.681, 7.698, 20.11], [3.658, 4.375, 23.788], [0.164, 8.188, 22.234], [5.409, 5.526, 23.352], [8.91, 4.045, 21.971], [9.418, 2.555, 17.977], [3.667, 9.614, 23.772], [8.914, 0.263, 23.36], [0.128, 9.408, 17.639], [5.409, 4.045, 21.976], [0.163, 4.378, 23.781], [7.164, 8.184, 22.238], [3.611, 3.696, 18.185], [0.16, 6.817, 23.706], [5.407, 6.772, 21.76], [3.626, 2.606, 20.09], [8.894, 6.604, 19.602], [5.418, 9.302, 21.957], [1.914, 6.777, 21.756], [5.11, 6.978, 14.868], [1.804, 2.709, 18.14], [7.158, 1.56, 23.744], [0.166, 9.615, 23.772], [0.163, 1.559, 23.733], [8.952, 1.376, 19.597], [3.665, 8.185, 22.236], [7.158, 6.818, 23.715], [6.949, 4.143, 18.575], [7.145, 8.107, 20.151], [0.173, 5.518, 19.704], [0.194, 0.812, 16.444], [8.905, 6.774, 21.757], [7.168, 9.614, 23.777], [9.166, 8.138, 18.237], [2.282, 5.302, 18.344], [2.006, 9.564, 16.202], [1.913, 5.526, 23.345], [0.268, 0.189, 19.291], [7.159, 2.931, 22.269], [0.13, 2.712, 20.155], [7.36, 9.232, 18.375], [8.911, 5.525, 23.347], [9.862, 8.961, 15.755], [3.324, 0.221, 18.996], [5.416, 0.263, 23.361], [1.917, 1.521, 21.781], [0.22, 4.16, 18.234], [8.914, 9.302, 21.955], [1.917, 0.263, 23.358], [7.163, 8.809, 16.209], [1.821, 1.434, 19.692], [3.721, 9.263, 17.385], [6.801, 7.096, 18.047], [4.433, 7.434, 17.427], [2.418, 1.56, 14.888], [8.222, 8.906, 13.672], [1.249, 0.228, 15.105], [3.575, 2.945, 14.556], [2.667, 6.262, 15.986], [0.503, 4.778, 16.183], [9.738, 2.799, 14.995], [6.331, 6.927, 16.296], [3.42, 3.888, 16.114], [5.844, 4.704, 11.565], [4.98, 4.97, 18.996], [8.986, 1.73, 16.306], [7.155, 5.517, 20.05], [1.787, 8.202, 18.098], [6.28, 0.931, 13.386], [3.098, 8.081, 13.661], [1.393, 7.864, 12.183], [8.137, 0.478, 15.139], [9.833, 1.566, 12.215]]}, "structure_after_r2SCAN": {"cell_angstrom": [10.5, 10.5, 29.0], "elements": "Si O Si Si Si O O Si O O Si O O O O O Si O Si O O O O Si O Si Si O O O O Si O O O Si Si Si O O O Si Si Si Si O Si O O O O O O Si O O Si O O O O O O O O O Si O O Si O O Hf Hf O O O O Hf O Hf O O O O O O O Hf O O O O Hf Hf O O O Hf Hf O O Hf Hf O O O Hf O O O O O O O Hf Hf O Hf O O O O O O O O Hf O Hf O Hf Hf O O Hf O Hf O Hf O Hf Hf O O O O Ti Ti Sr O O Ti O Sr O Ti O O Sr O Sr O O", "tags": "00010100000110000111010101100011010000111011011010101100001101001110101121222121112211121121222212212221221122112221221111221112121121122122111111111111111111111111", "positions_angstrom": [[4.517, 4.554, 6.203], [3.075, 4.313, 6.896], [4.161, 9.939, 6.22], [6.75, 3.764, 15.323], [8.043, 7.101, 6.286], [4.174, 0.891, 10.265], [4.951, 3.144, 5.546], [3.866, 0.668, 8.701], [1.1, 3.578, 8.563], [8.564, 9.489, 8.652], [5.426, 1.963, 6.563], [8.211, 0.83, 10.472], [3.965, 4.433, 13.025], [9.339, 2.092, 8.291], [1.422, 2.11, 6.456], [8.844, 5.83, 5.689], [1.598, 0.598, 7.036], [4.162, 1.664, 12.732], [2.509, 4.401, 12.229], [7.414, 2.681, 12.001], [9.036, 8.365, 6.348], [1.656, 3.911, 13.6], [6.899, 2.22, 7.129], [8.663, 9.359, 15.07], [2.257, 0.732, 8.515], [7.45, 8.182, 12.47], [8.724, 9.826, 10.219], [7.51, 6.721, 7.783], [4.508, 1.939, 7.917], [8.569, 0.456, 6.394], [4.819, 9.508, 15.172], [0.445, 0.342, 11.953], [5.689, 4.797, 7.31], [7.766, 6.565, 12.565], [2.621, 10.382, 6.001], [6.006, 6.187, 8.082], [9.541, 4.578, 6.405], [8.461, 1.982, 6.91], [7.81, 8.736, 11.0], [5.813, 5.968, 9.642], [10.261, 9.763, 10.872], [9.264, 9.726, 7.184], [0.342, 4.172, 14.574], [4.79, 8.33, 14.051], [1.624, 3.633, 7.01], [2.694, 3.146, 11.169], [8.719, 2.178, 11.281], [5.227, 0.574, 5.748], [5.925, 8.681, 12.83], [0.638, 4.596, 6.145], [9.911, 5.23, 13.697], [5.017, 7.252, 7.361], [7.474, 0.293, 19.59], [3.25, 1.626, 11.423], [9.304, 4.631, 8.038], [4.519, 5.859, 5.212], [5.155, 7.275, 5.735], [0.322, 10.137, 7.229], [7.757, 2.92, 16.243], [1.977, 5.725, 11.602], [6.736, 7.377, 5.351], [0.808, 10.063, 13.31], [4.384, 8.617, 5.314], [4.37, 9.854, 7.86], [8.216, 6.599, 15.192], [9.5, 3.375, 10.446], [8.384, 5.729, 13.88], [8.979, 3.137, 5.888], [1.908, 0.691, 11.369], [10.008, 3.449, 8.923], [5.631, 2.755, 14.713], [7.378, 4.459, 13.981], [3.974, 2.965, 22.025], [2.088, 6.919, 19.416], [9.217, 1.554, 21.54], [3.976, 1.592, 23.499], [2.227, 4.083, 21.723], [5.766, 10.02, 17.929], [0.475, 2.968, 22.02], [5.656, 2.536, 17.906], [5.576, 1.133, 19.291], [6.357, 4.965, 16.356], [5.723, 1.554, 21.539], [3.972, 6.852, 23.47], [8.943, 0.217, 17.564], [0.48, 7.994, 19.954], [7.643, 2.801, 19.76], [2.229, 9.339, 21.711], [5.774, 6.814, 19.404], [9.086, 5.061, 17.96], [7.475, 4.413, 23.544], [3.985, 7.748, 19.859], [3.971, 4.41, 23.545], [0.478, 8.223, 21.991], [5.723, 5.561, 23.109], [9.223, 4.08, 21.728], [9.689, 2.59, 17.765], [3.98, 9.649, 23.529], [9.227, 0.298, 23.117], [0.426, 9.411, 17.44], [5.722, 4.08, 21.733], [0.477, 4.413, 23.538], [7.477, 8.219, 21.995], [3.912, 3.735, 17.964], [0.474, 6.852, 23.463], [5.72, 6.808, 21.517], [3.932, 2.625, 19.852], [9.19, 6.629, 19.372], [5.732, 9.337, 21.714], [2.227, 6.812, 21.513], [5.388, 6.942, 14.669], [2.113, 2.727, 17.902], [7.472, 1.595, 23.5], [0.479, 9.65, 23.529], [0.476, 1.594, 23.49], [9.244, 1.4, 19.368], [3.979, 8.22, 21.993], [7.472, 6.853, 23.472], [7.259, 4.175, 18.35], [7.44, 8.132, 19.918], [0.469, 5.56, 19.496], [0.473, 0.799, 16.279], [9.219, 6.809, 21.514], [7.481, 9.65, 23.534], [9.443, 8.176, 18.03], [2.574, 5.311, 18.158], [2.311, 9.602, 15.99], [2.226, 5.561, 23.102], [0.561, 0.228, 19.06], [7.472, 2.966, 22.026], [0.443, 2.76, 19.908], [7.642, 9.264, 18.158], [9.224, 5.56, 23.104], [10.125, 8.956, 15.579], [3.602, 0.244, 18.748], [5.73, 0.298, 23.118], [2.23, 1.556, 21.538], [0.525, 4.17, 18.056], [9.227, 9.338, 21.712], [2.23, 0.298, 23.115], [7.427, 8.831, 16.011], [2.126, 1.458, 19.453], [4.019, 9.28, 17.168], [7.098, 7.108, 17.838], [4.756, 7.465, 17.181], [2.694, 1.652, 14.84], [8.439, 8.918, 13.501], [1.549, 0.288, 14.935], [3.793, 3.048, 14.387], [2.886, 6.336, 15.773], [0.801, 4.793, 16.0], [10.071, 2.786, 14.812], [6.616, 6.945, 16.102], [3.712, 4.014, 15.922], [6.046, 4.698, 11.555], [5.284, 4.998, 18.772], [9.272, 1.726, 16.111], [7.459, 5.543, 19.826], [2.093, 8.174, 17.821], [6.362, 0.828, 13.388], [3.33, 8.015, 13.506], [1.782, 7.976, 11.828], [8.422, 0.483, 14.944], [9.952, 1.575, 12.187]]}, "run_times": ["melt and quench of 2 cells with the learned potential PET-MAD, 64 runs (164 atoms): 2,207 to 5,026 s each on 4 vCPUs (AMD EPYC, Intel Xeon).", "r²SCAN relaxation, 128 runs (164 atoms): 118 to 1,129 s each on 16 vCPUs (AMD EPYC, Intel Xeon).", "HSE06 single point, 4 runs (164 atoms): 443 to 894 s each on 16 vCPUs (AMD EPYC, Intel Xeon)."]}